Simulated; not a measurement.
{"formula": "Tl3UCl6", "space_group": "P2_1/c", "property": "Bader charges", "method": {"name": "r²SCAN+U (U = 1 eV on uranium), with Bader's analysis of the density", "program": "our DFT code", "known_error": "In our tests on over 100 crystals, our DFT code's and VASP's mean charges of an element differed by 0.01 e in the median, and by about 0.3 e at most, in perchlorates, where our DFT code's match a calculation with all the electrons."}, "notes": ["A Bader charge is not an oxidation state: in a salt it's usually smaller, and in an alloy it also counts how the atoms share the space.", "Our own script averages the atoms' charges, and gives any maximum of the density on a bond between two like atoms of a non-metal or metalloid to those atoms.", "The values leave out spin–orbit coupling.", "The remaining notes are on the crystal's structure and ground state.", "The ground state's moments on uranium are the spins alone, without the orbital moments that spin–orbit coupling brings. The real moments on uranium, and their order, may be quite different, or they may vanish.", "In our tests on UO₂, CeO₂ and CeF₃, the gap in r²SCAN+U was about 1 to 3 eV too narrow (against the measured gaps in Chen and Kaltsoyannis, J. Phys. Chem. C 126, 11426, 2022; Lukens et al., Chemical Science, 2023; and Itoh et al., Journal of Luminescence, 2009).", "With spin–orbit coupling a gap in r²SCAN+U is usually too narrow, so it needn't be nearer the real one than the gap without.", "r²SCAN+U can choose the wrong magnetic order, or give one to a crystal that really has none."], "caution": "The crystal's structure or ground state is in some doubt; see the notes after the results.", "values": {"mean_charges_e": {"Tl": 0.77, "U": 2.13, "Cl": -0.74}, "mean_basin_volumes_Å3": {"Tl": 33.1, "U": 21.7, "Cl": 34.6}}, "structure": {"cell": {"a": 7.441, "b": 8.348, "c": 12.576, "beta": 121.2}, "sites": [["Tl", "2a", 0, 0, 0], ["Tl", "4e", 0.2013, 0.0804, 0.736], ["U", "2d", 0.5, 0, 0.5], ["Cl", "4e", 0.1426, 0.1631, 0.4547], ["Cl", "4e", 0.2593, 0.7232, 0.4166], ["Cl", "4e", 0.4119, 0.0697, 0.2623]], "relaxed_in": "r²SCAN+U (U = 1 eV on uranium)", "starting_structure": "a calculated one from the Alexandria database"}, "ground_state": {"method": "r²SCAN+U", "program": "our DFT code", "energy_above_hull_meV_per_atom": 31, "magnetic_order": "ferromagnetic", "kind_of_order_is_decided_in_this_method": false}, "notes_on_the_results": {"notes": ["The remaining notes are on the crystal's structure and ground state.", "The magnetic order is undecided, since the lowest states are too close to rank with confidence. The spins lie 7.4 Å or more apart and hardly couple, so they would be paramagnetic at all but the lowest temperatures."]}, "run_times": {"this_property": ["Our DFT code, r²SCAN+U single point with Bader charges (20 atoms, 60 k-points, spin-polarised): 56 s on 16 vCPUs (Intel Xeon)."]}}